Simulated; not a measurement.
{"title": "Diffusion of Ir through θ-TaN, by Ta vacancies", "series": ["Guests in θ-TaN, on the Ta site", "Ir in conducting nitrides, on a metal's site"], "method": "Plane-wave PAW DFT in our DFT code, in a neutral periodic cell of the ideal crystal, of fixed size, at 0 K, with no zero-point energy or spin–orbit coupling. The learned potential PET-OMat-S 1.0 proposed starting structures, and gives none of the values. r²SCAN relaxed them with quicker settings: a 2×2×2 k-mesh, a smearing of 0.2 eV, coarser grids, larger cores for a host's late metals, and plane waves that fade out around 390 eV. r²SCAN's energies are single points at those structures, on a 6×6×6 mesh (interpolated from a coarser one) with that cutoff at 570 eV and a search for lower electronic and magnetic states, and are extrapolated from a smearing of 0.1 eV to none. PBEsol, RPBE and optB86b-vdW gave single points on the coarse mesh, with spin only where r²SCAN has moments and with those structures stretched to each one's own lattice, and take r²SCAN's correction for the mesh. Tantalum has 13 valence electrons.", "search": "The potential found 19 forms and tried 68 paths between them. r²SCAN then made 17 relaxations, screened the saddles that could matter by single points, and made 10 climbing-image elastic bands, from bent starts. No saddle's vibrations were calculated. The search allows one vacancy, within 5.2 Å of the guest, and at most one host atom on a wrong site, so it leaves out clusters of vacancies. This is diffusion through the perfect lattice, while in a real film grain boundaries are often much faster.", "definitions": "The migration barrier is the highest saddle of the lowest path found on which the guest can travel without end, over the defect's lowest form. The pair has to travel as a whole, so the vacancy must also get round the guest, or leave it and come back. A binding energy is positive where the two attract. The activation energies are the highest saddle over the lone guest on its site, with and without the cost of making the vacancy, and hold at low temperature while few guests are paired. But where a vacancy costs less than the binding energy, most guests on these sites are paired in equilibrium, so the one with equilibrium vacancies counts from the pair, and equals the migration barrier. Clusters aren't allowed for. A guest that prefers another sort of site has to pay that difference too. A removed host atom goes to a reservoir at either of two limits. Each is where the host meets that pure element (body-centred cubic Ta; N₂ gas) or, if that comes first, where the other element's vacancies cost nothing. Each method has its own limits, which are named as in r²SCAN. These are outer bounds, which ignore antisites, the host's other compounds and any that the guest would form. A relaxation volume is by how much the defect would swell the crystal at a fixed shape (which the bulk modulus also assumes), and directions are on the conventional cell's three axes.", "known_errors": "Against measurements, the main method's activation energies with equilibrium vacancies, taken at a pure element's chemical potential or midway between the two and not at these records' narrower limits, were 51% off on average (2.25 eV, and at worst 101% too high, for Mo in MoSi₂) for 10 cases in TiC, ZrC, NbC, NiAl, MoSi₂, TiSi₂, CoSi₂ and TiN, and 9 were too high. That misses our mark for the values. The other functionals erred alike. The cell's size and the search's limits explain a part. The rest, which wasn't tested, is probably that real samples are off stoichiometry, and diffuse by clusters of defects or along boundaries. So diffusion in a real film may be many decades faster. The barrier wasn't checked apart from the other terms. In tests, a final mesh 1.6 times as dense moved 9 barriers by 0.01 eV on average (0.4% of their size, and 0.03 eV at most), and 21 vacancies' formation energies by 0.03 eV on average (1.4% of their size, and 0.13 eV at most). Cells of twice the size moved 14 barriers by 0.09 eV on average (3.0% of their size, and 0.39 eV at most), and 12 vacancies' formation energies by 0.07 eV on average (2.3% of their size, and 0.29 eV at most). VASP in our DFT code's place moved 7 barriers by 0.01 eV on average (0.3% of their size, and 0.02 eV at most), and 4 vacancies' formation energies by 0.01 eV on average (0.3% of their size, and 0.02 eV at most). The search can miss a lower path or form. Of 53 routes that a test searched again, twice as hard and with other potentials, 4 ended with a saddle or a resting form over 0.1 eV lower, and 2 with one that much higher, by up to 23% of the barrier. Binding energies are less sure in proportion. The denser mesh moved 7 of them by 0.03 eV on average (9% of their size, and 0.06 eV at most), and the larger cells moved 10 by 0.04 eV (10%, and 0.14 eV at most).", "doubts": ["Some of these results are doubtful; see the notes after them."], "host": {"name": "θ-TaN", "structure": "WC type", "space_group": "P-6m2 (187)", "r²SCAN lattice constants, Å": [2.936, 2.936, 2.885], "r²SCAN bulk modulus, GPa": 357, "supercell": "128 sites, at least 11.54 Å from their images", "formation energy, eV per atom": {"r²SCAN": -1.33, "PBEsol": -1.33, "RPBE": -0.94, "optB86b-vdW": -1.33}, "r²SCAN mean Bader charges, e": {"Ta": 1.66, "N": -1.66}, "r²SCAN chemical potentials, in eV from the pure elements'": {"Ta-rich": {"Ta": 0.0, "N": -2.65}, "N-rich": {"Ta": -2.65, "N": 0.0}}}, "values": {"migration barrier, eV": {"r²SCAN": 3.91, "PBEsol": 4.24, "RPBE": 3.93, "optB86b-vdW": 4.11}, "vacancy's formation energy, eV": {"against pure Ta": {"r²SCAN": 3.65, "PBEsol": 3.68, "RPBE": 3.01, "optB86b-vdW": 3.66}, "Ta-rich": {"r²SCAN": 3.65, "PBEsol": 3.68, "RPBE": 3.01, "optB86b-vdW": 3.66}, "N-rich": {"r²SCAN": 1.0, "PBEsol": 1.01, "RPBE": 1.12, "optB86b-vdW": 0.99}}, "activation energy with equilibrium vacancies, eV": {"Ta-rich": {"r²SCAN": 5.71, "PBEsol": 6.11, "RPBE": 5.11, "optB86b-vdW": 5.99}, "N-rich": {"r²SCAN": 3.91, "PBEsol": 4.24, "RPBE": 3.93, "optB86b-vdW": 4.11}}, "binding energy of the lowest pair, eV": {"r²SCAN": 1.86, "PBEsol": 1.81, "RPBE": 1.83, "optB86b-vdW": 1.79}, "activation energy at a fixed concentration of vacancies, eV": {"r²SCAN": 2.05, "PBEsol": 2.43, "RPBE": 2.1, "optB86b-vdW": 2.33}, "r²SCAN binding energy of a pair 5.09 Å apart, partly with the quicker settings, eV": 0.25, "the path's highest hop that moves the guest": {"in which": "the guest moves 2.18 Å", "its top over the lowest pair, eV": {"r²SCAN": 3.59, "PBEsol": 3.72, "RPBE": 3.42, "optB86b-vdW": 3.57}}, "directions": "That barrier is for travel within the (0 0 1) plane or any equivalent. A vacancy that goes further than 5.2 Å from the guest wasn't tried, and might open more directions at that barrier.", "migration barrier in all three dimensions (an upper bound), eV": {"r²SCAN": 4.84, "PBEsol": 4.83, "RPBE": 4.55, "optB86b-vdW": 4.73}, "agreement": "r²SCAN, PBEsol, RPBE and optB86b-vdW put the migration barrier from 3.91 to 4.24 eV, a spread of 8% of r²SCAN's value."}, "rates": {"about": "Each is log₁₀ of a rate in s⁻¹, as ν exp(−E/kT) with that functional's energy. ν is 3.4 THz, the frequency in a sine-shaped well of the limiting hop's r²SCAN height, length and mass. That leaves out the entropy and the number of equivalent hops, which can add two or more decades, and an error of 0.1 eV is 0.75 decades at 400 °C.", "one pair's passages over the highest saddle": {"100 °C": {"r²SCAN": -40.3, "PBEsol": -44.8, "RPBE": -40.5, "optB86b-vdW": -43.0}, "400 °C": {"r²SCAN": -16.8, "PBEsol": -19.2, "RPBE": -16.9, "optB86b-vdW": -18.3}, "800 °C": {"r²SCAN": -5.8, "PBEsol": -7.4, "RPBE": -5.9, "optB86b-vdW": -6.8}}}, "the lowest form, in r²SCAN": {"form": "The guest lies off the sites, 1.44 Å from the nearest. Empty sites: Ta (1.4 Å from the guest), Ta (1.4 Å from the guest).", "guest's nearest atoms' distances, Å": {"N": [1.97, 1.97, 1.97]}, "guest's Bader charge, e": 0.27, "guest's Bader volume, Å³": 19.6, "guest's moment, μB": 0.0, "relaxation volume, Å³": -2.6, "atoms around the guest (x y z from it, Å)": "N 1.70 -0.98 0.00; N -1.70 -0.98 0.00; N 0.00 1.97 0.00; Ta 1.48 -2.51 1.45; Ta -1.48 -2.51 1.45; Ta 2.91 -0.03 1.45; Ta 1.48 -2.51 -1.46; Ta -2.91 -0.03 1.46; Ta -1.48 -2.51 -1.46; Ta -2.91 -0.03 -1.46; Ta 2.91 -0.03 -1.46; Ta 1.43 2.54 1.45; Ta -1.43 2.54 1.45; Ta 1.43 2.54 -1.46; Ta -1.43 2.54 -1.46; N 0.00 -3.37 0.00; N 2.92 1.69 0.00; N -2.92 1.69 0.00; N 1.55 -0.90 2.95; N -1.55 -0.90 2.95; N 0.00 1.79 2.95; N 1.55 -0.90 -2.95"}, "the highest saddle, in r²SCAN": {"on a hop in which": "an atom of Ta moves 2.57 Å", "that atom's nearest atoms' distances, Å": {"N": [1.93, 1.93]}, "guest's nearest atoms' distances, Å": {"N": [2.16, 2.16, 2.16, 2.17, 2.66, 2.66], "Ta": [2.64, 2.65]}, "guest's Bader charge, e": 0.25, "guest's Bader volume, Å³": 15.7, "guest's moment, μB": 0.0, "relaxation volume, Å³": 0.0, "atoms around the guest (x y z from it, Å)": "N 0.35 1.56 1.45; N 0.35 1.56 -1.45; N -1.18 -1.08 1.45; N -1.18 -1.08 -1.45; Ta -1.13 2.39 0.00; Ta -2.64 -0.22 0.00; N 1.81 -1.05 1.64; N 1.81 -1.05 -1.65; Ta 0.35 -0.20 2.87; Ta 0.35 -0.20 -2.87; Ta 1.84 2.31 0.00; Ta -1.08 -2.75 0.00; Ta 2.70 -1.55 0.00; N -2.61 1.50 1.44; N -2.61 1.50 -1.44"}, "path": {"about": "Energies here are r²SCAN's with the quicker settings, over form A, which is the lowest with the final ones. These hops can be repeated without end, and each round advances the guest by 2.54 Å along [1 2 0] on average.", "forms": {"A": {"energy, eV": 0.0, "form": "The guest lies off the sites, 1.44 Å from the nearest. Empty sites: Ta (1.4 Å from the guest), Ta (1.4 Å from the guest)."}, "B": {"energy, eV": 0.88, "form": "The guest is on a site of Ta, 0.39 Å from its centre. Empty site: Ta (3.0 Å from the guest)."}, "C": {"energy, eV": 1.05, "form": "The guest is on a site of Ta, 0.4 Å from its centre. Empty site: Ta (3.3 Å from the guest)."}, "D": {"energy, eV": 0.91, "form": "The guest is on a site of Ta, 0.42 Å from its centre. Empty site: Ta (2.6 Å from the guest)."}}, "hops": [{"from": "B", "to": "C", "in which": "the guest moves 0.65 Å", "top, eV": 1.29}, {"from": "C", "to": "C", "in which": "an atom of Ta moves 2.57 Å", "top, eV": 3.9}, {"from": "C", "to": "B", "in which": "the guest moves 0.65 Å", "top, eV": 1.29}, {"from": "B", "to": "D", "in which": "the guest moves 0.69 Å", "top, eV": 1.18}, {"from": "D", "to": "D", "in which": "an atom of Ta moves 2.86 Å", "top, eV": 3.59}, {"from": "D", "to": "D", "in which": "the guest moves 2.18 Å", "top, eV": 3.54}, {"from": "D", "to": "B", "in which": "the guest moves 0.69 Å", "top, eV": 1.18}]}, "notes_on_the_results": {"doubts": ["In r²SCAN the guest and a vacancy on the Ta sites still attract by 0.25 eV when 5.09 Å apart. If that comes from the cell's size, that site's solution, binding and activation energies are off by up to as much."]}, "run_times": ["r²SCAN relaxation of the perfect supercell, in our DFT code (128 atoms): 56 s on 16 vCPUs (AMD EPYC).", "r²SCAN single points at the full cutoff, on the fine mesh with a search for lower electronic states, and on the coarse mesh, in our DFT code, 2 runs (127 to 128 atoms): 1,435 to 4,999 s each on 16 vCPUs (AMD EPYC 9755).", "single points in PBEsol, RPBE, optB86b-vdW, in our DFT code, 2 runs (127 to 128 atoms): 325 to 2,823 s each on 8 vCPUs (Intel Xeon).", "relaxations of a reference crystal or molecule in each functional, in our DFT code, 8 runs (1 to 2 atoms): 7 to 86 s each on 8 vCPUs (AMD EPYC, Intel Xeon).", "a search for forms and paths with the learned potential PET-OMat-S 1.0, which only proposes structures (127 atoms): 632 s on 8 vCPUs (Intel Xeon).", "a stretch of the search for the lowest path, which is many r²SCAN relaxations and elastic bands, in our DFT code (127 atoms): 693 s on one H100.", "r²SCAN single points at the full cutoff, on the fine mesh with a search for lower electronic states, and on the coarse mesh, in our DFT code, 5 runs (127 to 128 atoms): 31 to 111 s each on one H100.", "single points in PBEsol, RPBE, optB86b-vdW, in our DFT code, 2 runs (127 to 128 atoms): 22 to 150 s each on one H100.", "a search for single sites' forms with the learned potential PET-OMat-S 1.0, which only proposes structures, 2 runs (127 to 128 atoms): 77 to 508 s each on 4 vCPUs (AMD EPYC).", "r²SCAN relaxations of one site, in our DFT code, 2 runs (127 to 128 atoms): 99 to 202 s each on 8 vCPUs (AMD EPYC, AMD EPYC 9755)."]}